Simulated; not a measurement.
{"formula": "C13H11CdCl2NO5", "space_group": "P2_1", "property": "effective masses", "method": {"name": "r²SCAN+rVV10 without spin–orbit coupling or phonons, as the bare bands' conductivity masses, averaged over each edge's carriers at 300 K", "program": "The DFT code and BoltzTraP2 26.3.1"}, "notes": ["A carrier's mass is the harmonic mean over directions.", "The distance to the next band is the least at one k-point, among the states within 0.1 eV of the edge.", "A density-of-states mass gives the effective density of states at 300 K, and can lie under the conductivity mass where a band isn't parabolic.", "Values are capped at 50 mₑ. A heavier mass is only rough, and the interpolation's noise can make it far too light.", "Coordinates of k are in the reciprocal axes of the conventional cell.", "The remaining notes are on the crystal's structure and ground state.", "The gap in r²SCAN+rVV10 is typically 20 to 30% too narrow, by our tests."], "caution": "Some of these results are doubtful; see the notes after them.", "values": {"electron_mass_mₑ": 13, "electron_masses_by_direction_mₑ": {"along a": 6.0, "along b": 16, "normal to the ab plane": "over 50"}, "electron_density_of_states_mass_mₑ": 8.8, "effective_density_of_conduction_states_at_300_K_per_cm3": 6.6e+20, "conduction_bottom_at": "zone-boundary point k = (0.5, 0, −0.5)", "distance_to_the_next_conduction_band_eV": 0.0, "hole_mass_mₑ": 14, "hole_masses_by_direction_mₑ": {"along b": 11, "at 4° from c": 12, "at 4° from the normal to the bc plane": 29}, "hole_density_of_states_mass_mₑ": 10, "effective_density_of_valence_states_at_300_K_per_cm3": 7.9e+20, "valence_top_at": "near k = (0.24, 0, 0.27)", "distance_to_the_next_valence_band_eV": 0.0}, "structure": {"cell": {"a": 7.793, "b": 6.932, "c": 13.344, "beta": 103.75}, "sites": [["N", "2a", 0.0196, 0.0109, 0.3473], ["H", "2a", 0.0558, 0.29, 0.3005], ["H", "2a", 0.0222, 0.2329, 0.6082], ["H", "2a", 0.1354, 0.0152, 0.4036], ["H", "2a", 0.0897, 0.9139, 0.125], ["H", "2a", 0.2195, 0.4414, 0.1104], ["H", "2a", 0.2374, 0.7924, 0.8268], ["H", "2a", 0.3188, 0.2126, 0.7304], ["H", "2a", 0.3365, 0.0906, 0.8855], ["H", "2a", 0.3971, 0.3299, 0.2487], ["H", "2a", 0.3714, 0.5524, 0.2476], ["H", "2a", 0.3709, 0.5871, 0.9912], ["Cd", "2a", 0.4909, 0.6944, 0.4961], ["C", "2a", 0.0252, 0.0044, 0.9178], ["C", "2a", 0.0323, 0.6672, 0.7117], ["C", "2a", 0.0782, 0.3506, 0.6587], ["C", "2a", 0.1931, 0.6649, 0.7816], ["C", "2a", 0.196, 0.0008, -0.0031], ["C", "2a", 0.2079, 0.9512, 0.0998], ["C", "2a", 0.241, 0.3428, 0.7271], ["C", "2a", 0.3015, 0.5022, 0.7895], ["C", "2a", 0.3478, 0.0523, 0.9653], ["C", "2a", 0.3713, 0.9552, 0.17], ["C", "2a", 0.3851, 0.9392, 0.2842], ["C", "2a", 0.4756, 0.5024, 0.8628], ["C", "2a", 0.4891, 0.552, 0.9656], ["O", "2a", 0.0158, 0.0562, 0.8292], ["O", "2a", 0.1126, 0.4443, 0.0488], ["O", "2a", 0.3856, 0.4429, 0.2039], ["O", "2a", 0.3781, 0.7758, 0.3239], ["O", "2a", 0.403, 0.0984, 0.3313], ["Cl", "2a", 0.2487, 0.4369, 0.4672], ["Cl", "2a", 0.2951, 0.9455, 0.5621]], "relaxed_in": "r²SCAN+rVV10", "starting_structure": "a measured one from the Crystallography Open Database"}, "ground_state": {"method": "r²SCAN+rVV10", "program": "dft", "energy_above_hull_meV_per_atom": 168, "magnetic_order": "none"}, "notes_on_the_results": {"notes": ["Electrons, whose edge lies at the zone-boundary point k = (0.5, 0, −0.5): 5.95 mₑ along a, 16.0 along b and 160 normal to the ab plane, with a harmonic mean of 12.7. Their density-of-states mass, with all bands and valleys, is 8.83 mₑ. At the edge's own wavevector, the next band lies 0.15 eV higher. Among the states within 0.1 eV of the edge, that vertical distance falls to zero.", "The remaining notes are on the crystal's structure and ground state.", "Its volume ends 7% smaller than in the measured structure from which it began. The calculation leaves out thermal and zero-point expansion."], "on_the_method": {"known_error": "We have no test on bands as narrow as its electrons' and holes', whose masses depend strongly on the functional, and whose real carriers often hop as small polarons."}}, "run_times": {"this_property": ["r²SCAN+rVV10 single point with band energies, 6 runs (66 atoms, 18 k-points): from 18 s (bands at 1 k-point) to 2.9 min (bands at 320 k-points) on 16 vCPUs (AMD EPYC), summing to 8.8 min.", "BoltzTraP2, band interpolation and Boltzmann transport (66 atoms, 11 bands, 211 irreducible k-points): 5 s on 4 vCPUs (AMD EPYC).", "Together these used 2.3 vCPU-hours."]}}